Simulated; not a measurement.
{"formula": "CuScSb2S5", "space_group": "Cmc2_1", "property": "point defect", "of": {"defect": "Sn on Sb's site", "site": ["Sb", "4a", 0, 0.3491, 0.7845]}, "method": {"name": "r²SCAN+rVV10 supercell at one k-point, searched from several starting structures in PBEsol, corrected for its size, and set against HSE06's band edges", "program": "VASP 6.6.1, with our DFT code for the band edges and the permittivity, and pydefect 0.10.1 for the correction"}, "notes": ["Charges from +1 to −1 were calculated, in a supercell of 54 atoms whose images lie 10.6 Å apart. There, at one mean-value k-point, away from Γ, VASP relaxed eleven defect structures with PBEsol, and then, with r²SCAN+rVV10, the best at each charge that the defect held. A relaxation stops, often at its first step in the second functional, once it is predicted to gain under 4 meV more in the first or 8 meV in the second, and that gain is counted. One that runs out of steps may have up to 50 meV left. The size correction (after Kumagai and Oba) uses a static permittivity of 13 to 40 by axis. Of two sites it is on the one that is lowest at a charge of −1, by 0.02 eV in PBEsol. Its other charges were started only there, and on another site its levels may differ.", "Only the nearest neighbours are listed, so longer bonds may be left out.", "The remaining notes are on the crystal's structure and ground state.", "r²SCAN+rVV10 puts Cu's and Ag's filled d levels too high, so such a compound's gap is typically 0.6 to 1.1 eV too narrow, and can close."], "values": {"host_band_gap_eV": 1.58, "stable_charges": [0, -1], "transition_levels": [{"charges": "0/-1", "above_valence_band_eV": 0.03, "below_conduction_band_eV": 1.55, "kind": "shallow acceptor"}], "formation_energy_with_fermi_level_at_valence_band_top_eV": {"+1": 1.3, "0": 1.05, "-1": 1.07}, "formation_energy_with_fermi_level_in_mid_gap_eV": 0.28, "growth_for_these_energies": {"favours_the_defect": "most", "chemical_potentials_from_elements_at_0_K_eV": {"Sn": -0.61, "Sb": 0.0}, "in_equilibrium_with": ["the phases into which the crystal would decompose, in its place", "elemental Sb", "solid Cu₉Sb₄S₁₂ (structure by analogy)", "solid Cu₃SnS₄ from Alexandria"]}}, "structure": {"cell": {"a": 3.777, "b": 17.925, "c": 11.718}, "sites": [["Cu", "4a", 0, 0.0737, 0], ["Sc", "4a", 0, 0.2997, 0.4495], ["Sb", "4a", 0, 0.3491, 0.7845], ["Sb", "4a", 0, 0.4123, 0.1866], ["S", "4a", 0, 0.0058, 0.163], ["S", "4a", 0, 0.1524, 0.4346], ["S", "4a", 0, 0.189, 0.0922], ["S", "4a", 0, 0.2115, 0.795], ["S", "4a", 0, 0.4412, 0.395]], "relaxed_in": "r²SCAN+rVV10", "starting_structure": "a calculated one from the Alexandria database"}, "ground_state": {"method": "r²SCAN+rVV10", "program": "our DFT code", "energy_above_hull_meV_per_atom": 16, "magnetic_order": "none"}, "notes_on_the_results": {"notes": ["Aligned by the mean electrostatic potential, HSE06's valence-band top lies 0.50 eV below r²SCAN+rVV10's, and its conduction-band bottom 0.12 eV above r²SCAN+rVV10's, whose gap is 0.97 eV with the supercell's settings. These values leave out spin–orbit coupling, which narrows the ground state's gap by 0.02 eV. Unless it is said below, a deep level stays put while those edges move, so its depth changes by that edge's shift.", "The level (0/−1) is shallow: no deeper state of its hole was found by a search that began in PBEsol, and a hydrogen-like model with a calculated band mass of 0.82 free-electron masses binds it by roughly 0.027 eV. No positive state was found to be stable in the gap (though the crossing (+1/−1) lies only 0.11 eV inside the valence band).", "At a charge of −1, it has 5 S at 2.63 to 3.09 Å, where Sb had 5 S at 2.47 to 3.02 Å.", "At a charge of +1 it or the atoms near it can rearrange, but the best such structure that was found misses being stable by 0.25 eV where it comes nearest: it has 5 S at 2.66 to 2.93 Å, where Sb had 3 S at 2.47 to 2.58 Å, and lies 1.0 Å off the site, and 2 S atoms have moved 0.6 to 0.7 Å towards the defect's site, and two S have formed a bond of 2.11 Å.", "These energies put the crystal 16 meV per atom above its competing phases of other formulas, which is within the functional's error, so it is taken as level with them, which narrows the chemical potentials' range or fixes them.", "With the Fermi level less than 0.50 eV below the conduction-band bottom its energy is below zero, so it would form until it had pushed the Fermi level back."], "on_the_method": {"known_error": "Twenty donors' levels were 0.15 eV from measured ones on average, but the seven deeper than 0.1 eV were 0.4 off and the worst 1.4; formation energies were 0.5 eV off for Schottky and Frenkel pairs, nearly all in halides, and a like calculation of neutral oxygen vacancies was 0.8 eV off."}}, "run_times": {"this_property": ["Our DFT code, r²SCAN single point, 2 runs (18 atoms): 16 s (24 k-points) and 47 s (120 k-points) on 4 vCPUs (AMD EPYC).", "Our DFT code, r²SCAN single point with band energies, 2 runs (18 atoms, 81 k-points): 16 s (bands at 16 k-points) and 26 s (bands at 86 k-points) on 16 vCPUs (AMD EPYC).", "Our DFT code, HSE06 single point with band energies (18 atoms, 60 k-points, bands at 2 k-points): 2.4 min on 32 vCPUs (Intel Xeon).", "Our DFT code, r²SCAN single point with band energies (18 atoms, 81 k-points, bands at 4 k-points): 25 s on 4 vCPUs (Intel Xeon).", "Our DFT code, r²SCAN DFPT Γ-point phonons, permittivity and Born charges with their ground state (18 atoms, 81 k-points, further k-points of its own for the field's response): 2.3 min on 16 vCPUs (Intel Xeon).", "pydefect, finite-size charge corrections, 12 runs: 2 to 3 s each on 4 vCPUs (AMD EPYC), summing to 30 s.", "Its runs, timed or not, include those on the perfect crystal, and any on an element, but not those behind its hull of competing phases."]}}